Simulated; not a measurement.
{"film": "amorphous In–Ga oxide (In:Ga = 1:5)", "defect": "one added H", "method": "Plane-wave PAW DFT in VASP 6.6.1, with the potentials In_d, Ga_d_GW, Zn, O and H, at 450 eV, in a periodic amorphous cell of about 72 metal atoms, made self-consistent at the one k-point (¼, ¼, ¼). Each run begins with a rough one in PBEsol, which in a charged cell gives a BRMIX warning, as it starts from neutral atoms. Every run is a single point at a structure that r²SCAN relaxed in our DFT code, in a cell that a learned potential had quenched. A defect's structure is a minimum from a search about one site. It needn't be the lowest there, nor its charge the stable one. The cell has one defect for about 100 O, and a uniform background cancels any charge. Its O are matched to the perfect film's by the least movement, which also names any vacant site, and a distance from the defect is from the nearest of that site and its H. r²SCAN and LAK are meta-GGAs, and HSE06 is a screened hybrid. A quadrupole coupling, as NMR sees it, is C_Q = eQV_zz/h, where V_zz is the largest principal value in size of the electric field gradient at the nucleus, with the atoms at rest and no spin. η is that tensor's asymmetry, from 0 to 1, and near 1 the sign of C_Q means little. Q is 2.85783 for ²H, −25.58 for ¹⁷O, 772 for ¹¹⁵In, 107 for ⁷¹Ga and 122 for ⁶⁷Zn, in mb (Pyykkö, Mol. Phys. 116, 1328, 2018), the last good to 8%. The cores are frozen, so their polarisation is left out. The atoms described are any H, any hydroxyl's O, the nearest metal to any H on metal and, where electrons are trapped, the nearby metal or pair of metals whose spheres gain most s electrons in r²SCAN. Beside an H, those must also match the metals that hold the electrons in our DFT code. If that leaves no O or no metal, the most changed one is added, which is that within 4 Å whose 1s level the defect moves most, up or down. In, Ga and Zn count as bonded to O within 2.65, 2.35 and 2.5 Å, and to H within 2.45, 2.2 and 2.25, and H to O within 1.3.", "film's_making": "The film is modelled by 8 cubic, periodic and stoichiometric cells of 180 atoms, with no surface and no hydrogen of their own. A learned potential cooled each from a melt, at 10 K/ps from 1,900 to 700 K, at no pressure. r²SCAN relaxed the cells to zero pressure, though a cube keeps a shear stress of about 1 GPa, and aged them: it put a vacancy (neutral, and +2) or a proton at each O, or a hydride beside each metal atom, relaxed, undid that and relaxed again, and kept any form that was over 0.04 eV lower with no O–O or metal–metal bond. A wider search can still find lower ones. A sputtered or ALD film isn't made so, and its structure may differ.", "known_errors": "Against PySCF's r²SCAN with all electrons in 11 small molecules, the gradients at In, Ga and Zn were on average 10 to 12% too small with the usual potentials, and 2 to 4% with semicore ones, which free the next s and p shells. With either they were about 4% too small at O, and 3% too large at H. In four cells of amorphous InGaZnO₄, semicore potentials raised In's by 10%, Ga's by 9% and Zn's by 4%. No value here is corrected for that. In five defects' cells with the usual potentials, a cutoff of 600 eV or four k-points moved an element's in r²SCAN by under 1% on average. No larger cell was tried, and no second code has repeated a film.", "lab_check": "Against seven measured couplings of Zn, Ga and O in crystalline oxides and hydroxides, r²SCAN's median miss was 20%, which misses our bar of 15%, LAK's 20% and HSE06's 18%. r²SCAN's were 20 to 26% too small at three Ga, 43% at the one Zn, and up to 17% too large at three O. With semicore potentials, which we tried afterwards, its median miss was 18%. We found none at In or H, or in a film.", "series": "Quadrupole couplings: added H atoms in amorphous In–Ga oxide (In:Ga = 1:5)", "cell": {"name": "cell 7, site 94", "atoms_with_no_defect": "In12 Ga60 O108", "side_Å": 12.94, "film's_density_g/cm³": 5.5}, "charge": "−1", "hydrogen_is": "a hydroxyl", "atoms_within_4_Å_of_the_defect_or_described_below,_by_their_numbers_in_this_cell,_xyz_in_Å": "H 180: 0.00 0.00 0.00; O 73: -0.26 0.94 -0.02; O 165: -0.17 -1.47 1.15; Ga 28: -0.13 1.59 1.68; O 94: 1.30 0.19 -2.12; Ga 70: 0.69 1.94 -1.54; O 84: -0.74 -2.01 -1.44; In 10: -2.22 -0.70 1.39; Ga 47: 0.12 -2.83 -0.05; O 104: 0.03 0.33 3.03; Ga 37: 0.21 -1.11 -2.89; O 157: 2.36 1.95 -0.50; O 175: -3.09 0.28 -0.39; O 95: -0.99 1.78 -2.57; Ga 43: -2.51 1.52 -1.60; Ga 13: 0.39 -1.56 2.99; Ga 16: 3.14 0.53 -1.48; O 98: 1.94 -3.01 -0.41; O 163: 1.41 2.42 2.31; O 103: 0.14 3.60 -0.67; O 108: -1.47 2.77 1.93; O 130: 3.59 -0.81 -0.22; Ga 55: 2.98 -2.18 0.87; O 142: 2.17 -1.97 2.50", "about_this_form": ["A wider search in r²SCAN has since found a lower form at this site and charge.", "Its H is bonded as at charge +1, and metals nearby trap the two further electrons. Except in Ga-rich films with no In, such forms nearly always lie over their site's form at +1 in HSE06, even with the Fermi level at the conduction edge."], "nuclei": [{"nucleus": "²H of atom 180", "is": "a hydroxyl's H", "neighbours_(and_how_many_O_each_metal_has)": "nearest O at 0.980 and 1.88 Å; its O has Ga at 1.82 Å (4 O), Ga at 2.05 Å (6 O)", "C_Q_MHz": {"r²SCAN": 0.248, "LAK": 0.247, "HSE06": 0.249}, "η": {"r²SCAN": 0.04, "LAK": 0.04, "HSE06": 0.04}}, {"nucleus": "¹⁷O of atom 73", "is": "a hydroxyl's O", "neighbours_(and_how_many_O_each_metal_has)": "Ga at 1.82 Å (4 O), Ga at 2.05 Å (6 O); H at 0.980 Å", "from_the_defect_Å": 0.98, "in_the_perfect_film": "Ga at 1.82 Å (4 O), Ga at 2.04 Å (6 O), Ga at 2.17 Å (5 O), In at 2.28 Å (5 O)", "moved_from_there_Å": 0.34, "in_the_perfect_film_in_r²SCAN": {"C_Q_MHz": 4.28, "η": 0.96}, "C_Q_MHz": {"r²SCAN": 5.98, "LAK": 5.89, "HSE06": 6.09}, "η": {"r²SCAN": 0.78, "LAK": 0.88, "HSE06": 0.76}}, {"nucleus": "¹¹⁵In of atom 10", "is": "a metal with a share of the trapped electrons", "neighbours": "O at 2.09, 2.20 and 2.21 Å; nearest metal In at 2.80 Å", "from_the_defect_Å": 2.71, "in_the_perfect_film": "O at 2.03, 2.07, 2.10, 2.13 and 2.28 Å; nearest metal Ga at 2.88 Å", "moved_from_there_Å": 1.29, "s_electrons_gained_in_r²SCAN": 0.23, "in_the_perfect_film_in_r²SCAN": {"C_Q_MHz": -297, "η": 0.93}, "C_Q_MHz": {"r²SCAN": -308, "LAK": -318, "HSE06": -326}, "η": {"r²SCAN": 0.3, "LAK": 0.28, "HSE06": 0.3}}], "other_atoms_within_4_Å": {"columns": "the atom (and its neighbours), its distance from the defect in Å, C_Q in MHz in the perfect film in r²SCAN, the same here in r²SCAN, LAK and HSE06, and η here in r²SCAN", "rows": ["O 165 (InGa2) 1.87 4.70 3.66 3.39 3.80 0.74", "Ga 28 (4 O) 2.31 21.7 16.6 16.6 17.2 0.12", "O 94 (Ga3) 2.49 5.67 5.45 5.12 5.65 0.92", "Ga 70 (6 O) 2.58 -4.0 -6.4 -6.5 -6.6 0.15", "O 84 (Ga3, was InGa3) 2.58 -2.48 4.93 4.63 5.09 0.50", "Ga 47 (4 O) 2.83 15.5 7.3 7.3 7.4 0.86", "O 104 (Ga3) 3.05 5.05 4.87 4.54 5.09 0.36", "Ga 37 (4 O, was 5 O) 3.10 28.6 18.1 18.5 18.9 0.53", "O 157 (Ga3) 3.11 -5.20 -5.56 -5.28 -5.73 0.81", "O 175 (In2Ga2, was In2Ga) 3.12 5.91 1.82 1.75 1.92 0.99", "O 95 (Ga3) 3.28 4.10 4.77 4.47 4.93 0.46", "Ga 43 (4 O, was 5 O) 3.34 20.0 26.2 26.0 26.8 0.55", "Ga 13 (5 O) 3.39 10.8 12.4 12.5 12.8 0.58", "Ga 16 (5 O) 3.51 -10.2 -10.7 -10.8 -11.0 0.71", "O 98 (Ga3) 3.61 5.92 6.00 5.61 6.20 0.23", "O 163 (InGa3) 3.63 3.14 3.14 2.96 3.25 0.19", "O 103 (In2Ga) 3.66 4.23 4.22 3.88 4.46 0.43", "O 108 (InGa2) 3.68 4.67 4.84 4.57 5.03 0.39", "O 130 (Ga3) 3.68 5.31 5.14 4.84 5.32 0.74", "Ga 55 (4 O) 3.79 -14.7 15.2 15.1 15.7 0.84", "O 142 (Ga3) 3.85 4.72 4.75 4.31 5.00 0.41"]}, "run_times": ["r²SCAN ground state, with core levels and field gradients, in VASP, 2 runs (180 to 181 atoms): 568 to 831 s each on 16 vCPUs (AMD EPYC, Intel Xeon).", "LAK ground state, with core levels and field gradients, in VASP (181 atoms): 898 s on 16 vCPUs (AMD EPYC).", "HSE06 ground state, with core levels and field gradients, in VASP (181 atoms): 2,868 s on 16 vCPUs (Intel Xeon)."]}